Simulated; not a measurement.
{"material": "amorphous Zr₁O₁.₄₅N₀.₃₆ on SiGe", "family": "amorphous insulators on silicon, germanium and other cubic channels", "design": {"channel": "SiGe", "host": "Zr", "guest": null, "share": 0.4, "nitrogen": 0.2}, "what": "one periodic stack of amorphous Zr₁O₁.₄₅N₀.₃₆ and SiGe(001), with two interfaces", "formula": "Zr42Ge44N18O73Si44", "method": "A stack is periodic, with two abrupt interfaces on SiGe(001), and has no native oxide, interlayer, hydrogen or fixed charge. The insulator has just enough extra anions to take the electrons of the faces' cut bonds. The channel is an unstrained, ordered cell of eight atoms, and not a random alloy. The insulator was melted and quenched between the faces by the learned potential PET-MAD, with every mass set to 25 u, under restraints that keep the channel whole, its back bonds free of anions, the anions apart and the film unpolarised. Then r²SCAN relaxed it for up to about eight steps at one k-point, with the channel's inner planes held, and lined up the two sides by the potentials at their atoms. The insulator's edges are medians over 6 cells of the glass alone, which PET-MAD quenched and r²SCAN relaxed. They are from PBE0 with 1/ε∞ of exact exchange, in one snapshot of PET-MAD's zero-point and 300 K vibrations. The channel's edges are HSE06's at r²SCAN's lattice, with the valence edge raised as spin–orbit coupling raises r²SCAN's. The code is our DFT code, but for the channel's lattice and spin–orbit shift and the glass's ε∞, which are VASP's.", "check_against_measurements": {"summary": "This method failed its check, against internal photoemission from one group on 12 channels and photoemission from seven groups on silicon. Between channels, a change in the insulator's conduction edge over the channel's valence edge was 0.68 eV off (root mean square), where 0.5 was allowed and predicting no change gives 0.70. A change of insulator was 0.69 eV off for electrons, against 0.64, and 0.87 for holes, against 0.92. Without silica, both were about twice as far off as predicting no change. Against internal photoemission, the conduction edges of insulators other than silica lay 0.5 eV too low on silicon, on average, and 0.5 eV too high on germanium. Barriers for holes were 0.7 eV too high on average, and Al₂O₃'s and HfO₂'s on silicon 0.9 to 2.3 eV too high. Nine of the alloy channels weren't compared, SiGe among them. The channel's gap, which the barrier for electrons subtracts, is unchecked, as are the density, the permittivity and the bonds.", "properties": {}}, "caveats": ["The potential feels no long-range field, and it sets where the ions near the interface end up, and so the interface's dipole. Melting eight pairs again in r²SCAN moved their mean barriers by up to 0.7 eV, and the standard errors leave that out.", "A stack has a gap if r²SCAN gives it over 0.3 eV at its one k-point. The others are averaged in, and the mean is unsound if they are the majority.", "By our own rule, a cell is partly crystallised if its cations' strongest Bragg peak is over half a perfect crystal's. Glassy ones have 0.15 to 0.4 of it, and some lie between.", "The hybrid's gaps of these glasses can miss those of real films by about 2 eV either way. Silica's is 9.9 eV against a measured 8.9 (Afanas'ev and Stesmans, 2000)."], "this_stack": {"electron_barrier_ev": 1.256, "hole_barrier_ev": 2.002, "r2scan_gap_at_one_k_point_ev": 0.043}, "mean_of_all_stacks": {"electron_barrier_ev": 1.095, "hole_barrier_ev": 2.163, "percent_with_a_gap": 70.0}, "partly_crystallised": false, "strongest_bragg_peak_of_the_cations": 0.241, "mean_atom_of_the_channel_faces": {"bonds_to_insulator_anions": 1.938, "bonds_to_insulator_cations": 0.062, "bonds_along_the_face": 0.125, "share_with_under_four_bonds": 0.0}, "largest_force_left_ev_angstrom": 0.273, "quench_ps": 13.8, "structure_from_learned_potential": {"lattice_angstrom": [[11.106, 0.0, 0.0], [0.0, 11.106, 0.0], [0.0, 0.0, 30.141]], "sites_fractional": [["Si", 0.0258, 0.0051, 0.4641], ["Ge", 0.2162, 0.2258, 0.4713], ["Si", 0.9896, 0.4866, 0.4688], ["Ge", 0.2973, 0.7819, 0.4598], ["Si", 0.5157, 0.9734, 0.4635], ["Ge", 0.7715, 0.2851, 0.4668], ["Si", 0.5381, 0.5168, 0.4576], ["Ge", 0.7388, 0.7304, 0.4601], ["Si", 0.1214, 0.3734, 0.42], ["Ge", 0.3928, 0.1304, 0.4252], ["Si", 0.1342, 0.8771, 0.4158], ["Ge", 0.3917, 0.6265, 0.4136], ["Si", 0.636, 0.3779, 0.4129], ["Ge", 0.883, 0.1249, 0.4216], ["Si", 0.6295, 0.8698, 0.4118], ["Ge", 0.8917, 0.6236, 0.4175], ["Si", 0.0023, 0.2508, 0.3713], ["Ge", 0.2576, 0.0106, 0.3719], ["Si", 0.0095, 0.7526, 0.3702], ["Ge", 0.2482, 0.5, 0.3719], ["Si", 0.5046, 0.2511, 0.3712], ["Ge", 0.7533, 0.0056, 0.3707], ["Si", 0.507, 0.7501, 0.3662], ["Ge", 0.7564, 0.5071, 0.3684], ["Si", 0.1223, 0.125, 0.3224], ["Ge", 0.3778, 0.375, 0.3224], ["Si", 0.1223, 0.625, 0.3224], ["Ge", 0.3778, 0.875, 0.3224], ["Si", 0.6223, 0.125, 0.3224], ["Ge", 0.8778, 0.375, 0.3224], ["Si", 0.6223, 0.625, 0.3224], ["Ge", 0.8778, 0.875, 0.3224], ["Si", 0.0027, 0.0, 0.2764], ["Ge", 0.2472, 0.25, 0.2764], ["Si", 0.0027, 0.5, 0.2764], ["Ge", 0.2472, 0.75, 0.2764], ["Si", 0.5027, 0.0, 0.2764], ["Ge", 0.7472, 0.25, 0.2764], ["Si", 0.5027, 0.5, 0.2764], ["Ge", 0.7472, 0.75, 0.2764], ["Si", 0.1223, 0.375, 0.2303], ["Ge", 0.3778, 0.125, 0.2303], ["Si", 0.1223, 0.875, 0.2303], ["Ge", 0.3778, 0.625, 0.2303], ["Si", 0.6223, 0.375, 0.2303], ["Ge", 0.8778, 0.125, 0.2303], ["Si", 0.6223, 0.875, 0.2303], ["Ge", 0.8778, 0.625, 0.2303], ["Si", 0.0027, 0.25, 0.1842], ["Ge", 0.2472, 0.0, 0.1842], ["Si", 0.0027, 0.75, 0.1842], ["Ge", 0.2472, 0.5, 0.1842], ["Si", 0.5027, 0.25, 0.1842], ["Ge", 0.7472, 0.0, 0.1842], ["Si", 0.5027, 0.75, 0.1842], ["Ge", 0.7472, 0.5, 0.1842], ["Si", 0.1223, 0.125, 0.1382], ["Ge", 0.3778, 0.375, 0.1382], ["Si", 0.1223, 0.625, 0.1382], ["Ge", 0.3778, 0.875, 0.1382], ["Si", 0.6223, 0.125, 0.1382], ["Ge", 0.8778, 0.375, 0.1382], ["Si", 0.6223, 0.625, 0.1382], ["Ge", 0.8778, 0.875, 0.1382], ["Si", 0.0033, 0.9956, 0.091], ["Ge", 0.2479, 0.2512, 0.0913], ["Si", 0.9988, 0.5036, 0.0943], ["Ge", 0.2505, 0.7509, 0.0904], ["Si", 0.4974, 0.001, 0.0932], ["Ge", 0.7515, 0.2479, 0.0941], ["Si", 0.5003, 0.4984, 0.0923], ["Ge", 0.7475, 0.7556, 0.0933], ["Si", 0.1156, 0.3818, 0.0496], ["Ge", 0.3772, 0.1216, 0.0448], ["Si", 0.1218, 0.8708, 0.0428], ["Ge", 0.385, 0.628, 0.0445], ["Si", 0.6118, 0.3567, 0.0501], ["Ge", 0.8733, 0.1213, 0.0471], ["Si", 0.6198, 0.8811, 0.0485], ["Ge", 0.8909, 0.6416, 0.05], ["Si", 0.0068, 0.244, 0.0064], ["Ge", 0.2264, 0.0248, 0.9967], ["Si", 0.0209, 0.7302, 0.9965], ["Ge", 0.2347, 0.5124, 0.0029], ["Si", 0.5398, 0.2013, 0.0031], ["Ge", 0.6959, 0.0477, 0.0076], ["Si", 0.5493, 0.7223, 0.0046], ["Ge", 0.6871, 0.4819, 0.9936], ["O", 0.8521, 0.0924, 0.7655], ["Zr", 0.1294, 0.4266, 0.5653], ["O", 0.5269, 0.743, 0.953], ["O", 0.0396, 0.9231, 0.7792], ["O", 0.9692, 0.188, 0.6748], ["O", 0.2633, 0.2245, 0.88], ["N", 0.2666, 0.6021, 0.6762], ["Zr", 0.2316, 0.9728, 0.6693], ["Zr", 0.5272, 0.4844, 0.7504], ["O", 0.121, 0.1556, 0.9934], ["Zr", 0.6939, 0.3636, 0.8373], ["Zr", 0.6428, 0.1382, 0.8967], ["Zr", 0.3917, 0.1926, 0.8374], ["O", 0.1988, 0.3174, 0.5222], ["O", 0.7033, 0.165, 0.6849], ["Zr", 0.874, 0.4753, 0.7647], ["Zr", 0.3667, 0.1678, 0.6028], ["Zr", 0.8534, 0.9151, 0.9166], ["O", 0.3593, 0.122, 0.6724], ["O", 0.6803, 0.4791, 0.7876], ["Zr", 0.9725, 0.0262, 0.7115], ["O", 0.8737, 0.3777, 0.8256], ["Zr", 0.2334, 0.9506, 0.7709], ["O", 0.5186, 0.4848, 0.6857], ["O", 0.7293, 0.0958, 0.5903], ["O", 0.0131, 0.657, 0.606], ["Zr", 0.3962, 0.6003, 0.5386], ["O", 0.6294, 0.6193, 0.4788], ["O", 0.1456, 0.6688, 0.7614], ["O", 0.2696, 0.3486, 0.7045], ["Zr", 0.6448, 0.3334, 0.674], ["N", 0.3679, 0.5609, 0.7672], ["O", 0.6369, 0.9395, 0.7883], ["Zr", 0.9927, 0.7484, 0.7476], ["O", 0.2799, 0.284, 0.7934], ["O", 0.9563, 0.0936, 0.5695], ["Zr", 0.3939, 0.7117, 0.7092], ["N", 0.0035, 0.3541, 0.6091], ["Zr", 0.8757, 0.1912, 0.6154], ["O", 0.9792, 0.5745, 0.8947], ["O", 0.7404, 0.5314, 0.8778], ["O", 0.8525, 0.9957, 0.6557], ["Zr", 0.6547, 0.1222, 0.7531], ["Zr", 0.6586, 0.9961, 0.6439], ["O", 0.4922, 0.7173, 0.6546], ["O", 0.9324, 0.8523, 0.8571], ["Zr", 0.3846, 0.4714, 0.6351], ["O", 0.4555, 0.5297, 0.8776], ["O", 0.8924, 0.3852, 0.4836], ["O", 0.8505, 0.8665, 0.7304], ["Zr", 0.9776, 0.7442, 0.543], ["O", 0.4977, 0.0346, 0.6116], ["O", 0.0637, 0.3542, 0.8918], ["O", 0.0581, 0.4225, 0.7737], ["O", 0.7543, 0.2884, 0.8988], ["O", 0.2454, 0.6849, 0.8871], ["N", 0.1259, 0.0959, 0.4915], ["O", 0.2376, 0.0377, 0.9392], ["Zr", 0.4745, 0.9293, 0.5525], ["Zr", 0.8937, 0.7993, 0.6504], ["O", 0.4499, 0.2452, 0.5509], ["O", 0.2199, 0.4809, 0.8452], ["Zr", 0.7746, 0.9646, 0.5439], ["O", 0.83, 0.4778, 0.9695], ["O", 0.1226, 0.8362, 0.5618], ["O", 0.6513, 0.8751, 0.5861], ["O", 0.8845, 0.8472, 0.5851], ["Zr", 0.3524, 0.6501, 0.8341], ["O", 0.7486, 0.3429, 0.6169], ["N", 0.8803, 0.6479, 0.7901], ["O", 0.9882, 0.0333, 0.9202], ["Zr", 0.1976, 0.5108, 0.733], ["Zr", 0.4447, 0.3889, 0.9229], ["N", 0.0575, 0.8711, 0.6795], ["O", 0.3182, 0.8317, 0.8152], ["O", 0.289, 0.8457, 0.6266], ["Zr", 0.6124, 0.6922, 0.6097], ["O", 0.7866, 0.0366, 0.8678], ["Zr", 0.1896, 0.7025, 0.6222], ["N", 0.4032, 0.8868, 0.4861], ["Zr", 0.5809, 0.3522, 0.5625], ["Zr", 0.1217, 0.2873, 0.662], ["O", 0.9639, 0.2751, 0.9565], ["Zr", 0.6743, 0.8286, 0.7334], ["Zr", 0.4858, 0.913, 0.8253], ["O", 0.6662, 0.1912, 0.8173], ["O", 0.7472, 0.7625, 0.8985], ["Zr", 0.1259, 0.0216, 0.5565], ["N", 0.2805, 0.446, 0.9508], ["O", 0.961, 0.9288, 0.5054], ["O", 0.7785, 0.6179, 0.623], ["O", 0.0557, 0.4441, 0.6878], ["N", 0.5326, 0.2754, 0.7416], ["N", 0.3171, 0.873, 0.7206], ["N", 0.2628, 0.5596, 0.5848], ["Zr", 0.591, 0.652, 0.8985], ["O", 0.7145, 0.021, 0.948], ["O", 0.595, 0.98, 0.7095], ["Zr", 0.3508, 0.1988, 0.7321], ["O", 0.1153, 0.6243, 0.9789], ["O", 0.5666, 0.6867, 0.742], ["O", 0.7047, 0.8135, 0.6645], ["O", 0.7967, 0.7686, 0.5142], ["N", 0.1621, 0.0865, 0.7249], ["O", 0.2569, 0.3364, 0.6152], ["Zr", 0.8916, 0.4909, 0.651], ["Zr", 0.1648, 0.5402, 0.9043], ["N", 0.5201, 0.5229, 0.59], ["N", 0.5294, 0.2282, 0.9488], ["O", 0.4782, 0.7468, 0.561], ["O", 0.5756, 0.4917, 0.9508], ["O", 0.4964, 0.0487, 0.8707], ["O", 0.173, 0.1076, 0.6184], ["O", 0.9297, 0.6489, 0.6945], ["O", 0.7019, 0.2881, 0.5192], ["N", 0.3833, 0.063, 0.7878], ["O", 0.5199, 0.3029, 0.8658], ["O", 0.0508, 0.1484, 0.8425], ["O", 0.4987, 0.3052, 0.6299], ["O", 0.0294, 0.5503, 0.5175], ["O", 0.6677, 0.6335, 0.0139], ["Zr", 0.8884, 0.408, 0.911], ["O", 0.3149, 0.0347, 0.5577], ["Zr", 0.1245, 0.331, 0.826], ["N", 0.7901, 0.4288, 0.7043], ["Zr", 0.8681, 0.6754, 0.8572], ["Zr", 0.1081, 0.1593, 0.916], ["O", 0.2616, 0.6819, 0.5045], ["O", 0.4808, 0.4594, 0.5036], ["Zr", 0.9272, 0.0265, 0.8228], ["N", 0.5158, 0.743, 0.8485], ["N", 0.6116, 0.9947, 0.5087], ["O", 0.9424, 0.8035, 0.9614]]}, "structure_after_r2scan": {"lattice_angstrom": [[11.106, 0.0, 0.0], [0.0, 11.106, 0.0], [0.0, 0.0, 30.141]], "sites_fractional": [["Si", 0.0039, 0.0188, 0.4603], ["Ge", 0.2078, 0.2217, 0.4707], ["Si", 0.9864, 0.4811, 0.4643], ["Ge", 0.2869, 0.7811, 0.4577], ["Si", 0.5104, 0.9696, 0.4616], ["Ge", 0.7609, 0.2855, 0.4614], ["Si", 0.5298, 0.5206, 0.4546], ["Ge", 0.7393, 0.7291, 0.4565], ["Si", 0.1227, 0.371, 0.4182], ["Ge", 0.3868, 0.1287, 0.4256], ["Si", 0.1215, 0.8794, 0.4171], ["Ge", 0.3856, 0.6306, 0.411], ["Si", 0.6247, 0.3789, 0.4103], ["Ge", 0.8777, 0.1376, 0.415], ["Si", 0.6303, 0.8715, 0.4105], ["Ge", 0.8915, 0.6235, 0.4146], ["Si", 0.0037, 0.2556, 0.3683], ["Ge", 0.2526, 0.0075, 0.3725], ["Si", 0.009, 0.7537, 0.3688], ["Ge", 0.248, 0.4992, 0.3704], ["Si", 0.4989, 0.2476, 0.3702], ["Ge", 0.7527, 0.0059, 0.3687], ["Si", 0.5072, 0.7513, 0.3654], ["Ge", 0.7538, 0.5044, 0.3676], ["Si", 0.1223, 0.125, 0.3224], ["Ge", 0.3778, 0.375, 0.3224], ["Si", 0.1223, 0.625, 0.3224], ["Ge", 0.3778, 0.875, 0.3224], ["Si", 0.6223, 0.125, 0.3224], ["Ge", 0.8778, 0.375, 0.3224], ["Si", 0.6223, 0.625, 0.3224], ["Ge", 0.8778, 0.875, 0.3224], ["Si", 0.0027, 0.0, 0.2764], ["Ge", 0.2472, 0.25, 0.2764], ["Si", 0.0027, 0.5, 0.2764], ["Ge", 0.2472, 0.75, 0.2764], ["Si", 0.5027, 0.0, 0.2764], ["Ge", 0.7472, 0.25, 0.2764], ["Si", 0.5027, 0.5, 0.2764], ["Ge", 0.7472, 0.75, 0.2764], ["Si", 0.1223, 0.375, 0.2303], ["Ge", 0.3778, 0.125, 0.2303], ["Si", 0.1223, 0.875, 0.2303], ["Ge", 0.3778, 0.625, 0.2303], ["Si", 0.6223, 0.375, 0.2303], ["Ge", 0.8778, 0.125, 0.2303], ["Si", 0.6223, 0.875, 0.2303], ["Ge", 0.8778, 0.625, 0.2303], ["Si", 0.0027, 0.25, 0.1842], ["Ge", 0.2472, 0.0, 0.1842], ["Si", 0.0027, 0.75, 0.1842], ["Ge", 0.2472, 0.5, 0.1842], ["Si", 0.5027, 0.25, 0.1842], ["Ge", 0.7472, 0.0, 0.1842], ["Si", 0.5027, 0.75, 0.1842], ["Ge", 0.7472, 0.5, 0.1842], ["Si", 0.1223, 0.125, 0.1382], ["Ge", 0.3778, 0.375, 0.1382], ["Si", 0.1223, 0.625, 0.1382], ["Ge", 0.3778, 0.875, 0.1382], ["Si", 0.6223, 0.125, 0.1382], ["Ge", 0.8778, 0.375, 0.1382], ["Si", 0.6223, 0.625, 0.1382], ["Ge", 0.8778, 0.875, 0.1382], ["Si", 1.0, 0.9963, 0.0905], ["Ge", 0.2452, 0.2517, 0.0903], ["Si", 0.9988, 0.5033, 0.0934], ["Ge", 0.2491, 0.7499, 0.0906], ["Si", 0.4964, 0.0003, 0.0925], ["Ge", 0.7482, 0.2498, 0.0931], ["Si", 0.4985, 0.4977, 0.0912], ["Ge", 0.7474, 0.7537, 0.0916], ["Si", 0.1114, 0.3803, 0.0466], ["Ge", 0.3734, 0.1199, 0.0437], ["Si", 0.1163, 0.8658, 0.0432], ["Ge", 0.38, 0.6257, 0.0433], ["Si", 0.6084, 0.356, 0.0473], ["Ge", 0.8666, 0.1196, 0.0458], ["Si", 0.6178, 0.879, 0.0466], ["Ge", 0.8866, 0.6354, 0.0476], ["Si", 0.0, 0.2394, 0.0046], ["Ge", 0.2209, 0.0158, 0.9981], ["Si", 0.0171, 0.7268, 0.9941], ["Ge", 0.2303, 0.5112, 0.9998], ["Si", 0.5319, 0.1991, 0.9999], ["Ge", 0.6904, 0.0466, 0.0043], ["Si", 0.5397, 0.7225, 0.0025], ["Ge", 0.6767, 0.479, 0.9888], ["O", 0.8423, 0.0703, 0.7632], ["Zr", 0.1291, 0.4241, 0.5656], ["O", 0.5051, 0.7432, 0.9515], ["O", 0.0257, 0.9004, 0.7751], ["O", 0.9717, 0.1658, 0.6703], ["O", 0.2374, 0.1969, 0.8787], ["N", 0.26, 0.5767, 0.6775], ["Zr", 0.215, 0.9672, 0.6615], ["Zr", 0.4924, 0.4179, 0.7514], ["O", 0.112, 0.1468, 0.9912], ["Zr", 0.6511, 0.3721, 0.8428], ["Zr", 0.6331, 0.1223, 0.8884], ["Zr", 0.3673, 0.1486, 0.8387], ["O", 0.1955, 0.3182, 0.52], ["O", 0.6963, 0.1548, 0.6849], ["Zr", 0.8519, 0.4467, 0.7678], ["Zr", 0.3618, 0.1689, 0.5995], ["Zr", 0.8408, 0.902, 0.9134], ["O", 0.3438, 0.1129, 0.6687], ["O", 0.6533, 0.4423, 0.782], ["Zr", 0.962, 0.006, 0.7089], ["O", 0.8427, 0.3737, 0.8304], ["Zr", 0.216, 0.8992, 0.7608], ["O", 0.5165, 0.4567, 0.6896], ["O", 0.7257, 0.0911, 0.5879], ["O", 0.019, 0.6369, 0.6014], ["Zr", 0.3856, 0.5983, 0.5384], ["O", 0.6289, 0.6183, 0.4726], ["O", 0.1378, 0.666, 0.7527], ["O", 0.2474, 0.3199, 0.7085], ["Zr", 0.6455, 0.3202, 0.6704], ["N", 0.3483, 0.5264, 0.7654], ["O", 0.6258, 0.9298, 0.7862], ["Zr", 0.9714, 0.726, 0.7457], ["O", 0.2767, 0.2554, 0.7936], ["O", 0.9587, 0.0717, 0.5686], ["Zr", 0.3795, 0.6855, 0.7171], ["N", 0.9994, 0.3419, 0.6053], ["Zr", 0.8783, 0.1766, 0.6114], ["O", 0.9682, 0.5599, 0.8903], ["O", 0.7259, 0.5287, 0.8757], ["O", 0.8369, 0.9808, 0.6537], ["Zr", 0.6497, 0.1083, 0.754], ["Zr", 0.6486, 0.9912, 0.6421], ["O", 0.4674, 0.6683, 0.6542], ["O", 0.9166, 0.8326, 0.8533], ["Zr", 0.3907, 0.4758, 0.6349], ["O", 0.4879, 0.4928, 0.865], ["O", 0.8815, 0.3862, 0.4753], ["O", 0.8393, 0.8446, 0.7245], ["Zr", 0.9661, 0.7184, 0.5412], ["O", 0.49, 0.0314, 0.6089], ["O", 0.0533, 0.3428, 0.8882], ["O", 0.0427, 0.4074, 0.7757], ["O", 0.7282, 0.2808, 0.8981], ["O", 0.2271, 0.6698, 0.8744], ["N", 0.1153, 0.0916, 0.4895], ["O", 0.2186, 0.0155, 0.9397], ["Zr", 0.4721, 0.9255, 0.5505], ["Zr", 0.8754, 0.7879, 0.6476], ["O", 0.4455, 0.244, 0.5468], ["O", 0.2361, 0.4505, 0.8492], ["Zr", 0.7721, 0.9584, 0.5414], ["O", 0.8152, 0.4669, 0.9619], ["O", 0.0816, 0.8409, 0.5275], ["O", 0.6427, 0.8679, 0.5845], ["O", 0.8846, 0.8351, 0.5827], ["Zr", 0.351, 0.6128, 0.8306], ["O", 0.7454, 0.3362, 0.6142], ["N", 0.8644, 0.6236, 0.7874], ["O", 0.9785, 0.0231, 0.9014], ["Zr", 0.1786, 0.4891, 0.7312], ["Zr", 0.4319, 0.3728, 0.9187], ["N", 0.0431, 0.8576, 0.6741], ["O", 0.3362, 0.7707, 0.7895], ["O", 0.2168, 0.8545, 0.6057], ["Zr", 0.5986, 0.6844, 0.6102], ["O", 0.7696, 0.0167, 0.8626], ["Zr", 0.1775, 0.6908, 0.6301], ["N", 0.3995, 0.8795, 0.4824], ["Zr", 0.5793, 0.3455, 0.5601], ["Zr", 0.1194, 0.2739, 0.6582], ["O", 0.9546, 0.26, 0.9535], ["Zr", 0.6602, 0.8204, 0.7304], ["Zr", 0.474, 0.882, 0.8179], ["O", 0.6586, 0.1875, 0.8174], ["O", 0.7343, 0.7542, 0.8977], ["Zr", 0.1316, 0.0042, 0.5535], ["N", 0.2749, 0.4468, 0.9468], ["O", 0.8907, 0.9727, 0.4898], ["O", 0.7734, 0.6151, 0.6199], ["O", 0.0483, 0.4292, 0.6843], ["N", 0.5064, 0.2331, 0.7415], ["N", 0.2992, 0.8461, 0.703], ["N", 0.2595, 0.562, 0.5863], ["Zr", 0.5817, 0.6461, 0.9008], ["O", 0.7124, 0.0176, 0.9444], ["O", 0.583, 0.9732, 0.7074], ["Zr", 0.3235, 0.1608, 0.7324], ["O", 0.1125, 0.6237, 0.9741], ["O", 0.5502, 0.6919, 0.7446], ["O", 0.6799, 0.8019, 0.662], ["O", 0.799, 0.7586, 0.5108], ["N", 0.1531, 0.0543, 0.7207], ["O", 0.2559, 0.3374, 0.6145], ["Zr", 0.8858, 0.479, 0.6491], ["Zr", 0.1526, 0.5288, 0.9008], ["N", 0.5211, 0.5167, 0.5861], ["N", 0.509, 0.2189, 0.9452], ["O", 0.4637, 0.7446, 0.5628], ["O", 0.5576, 0.4838, 0.9472], ["O", 0.4894, 0.0194, 0.8644], ["O", 0.1713, 0.1108, 0.6126], ["O", 0.9267, 0.6372, 0.6886], ["O", 0.6975, 0.2824, 0.5147], ["N", 0.3457, 0.0176, 0.7883], ["O", 0.4928, 0.2683, 0.8621], ["O", 0.037, 0.1455, 0.8281], ["O", 0.497, 0.3001, 0.6261], ["O", 0.026, 0.5374, 0.5134], ["O", 0.6609, 0.6354, 0.0036], ["Zr", 0.8755, 0.3898, 0.9052], ["O", 0.3154, 0.0359, 0.5521], ["Zr", 0.122, 0.3085, 0.8251], ["N", 0.7905, 0.4107, 0.7019], ["Zr", 0.8543, 0.6592, 0.8548], ["Zr", 0.0966, 0.1432, 0.9181], ["O", 0.2605, 0.6695, 0.4991], ["O", 0.4725, 0.4634, 0.4999], ["Zr", 0.9222, 0.0109, 0.8218], ["N", 0.492, 0.7275, 0.8526], ["N", 0.6046, 0.9885, 0.5067], ["O", 0.9426, 0.8023, 0.9577]]}, "definitions": "The barrier for holes is the channel's valence edge less the insulator's, and that for electrons is the insulator's conduction edge less the channel's. By our own rule, the glass's valence edge passes over one filled level for every 20 anions, which in oxides usually puts it 0.2 to 0.7 eV under the highest, and with nitrogen can put it further. Its conduction edge passes over up to as many empty levels that are spread over fewer than ten atoms.", "run_times": ["r²SCAN and HSE06 on the channel's crystal in our DFT code (8 atoms): 40 s on 16 vCPUs (AMD EPYC).", "melt, quench and vibrations of the glass with PET-MAD, 6 runs (101 atoms): 2,112 to 2,162 s each on 4 vCPUs (AMD EPYC).", "r²SCAN relaxation of the glass in our DFT code, 6 runs (101 atoms): 88 to 740 s each on 16 vCPUs (AMD EPYC).", "levels of the glass in our DFT code, once with HSE06 and twice with dielectric-dependent PBE0, 6 runs (101 atoms): 194 to 850 s each on 16 vCPUs (AMD EPYC, Intel Xeon).", "melt and quench of the insulator on the channel with PET-MAD, 10 runs (221 atoms): 585 to 2,025 s each on 16 vCPUs (AMD EPYC, Intel Xeon).", "r²SCAN relaxation of the stack in our DFT code, 10 runs (221 atoms): 168 to 364 s each on 16 vCPUs (AMD EPYC)."]}